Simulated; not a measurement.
{"formula": "Cs3Ca2At2Cl5", "space_group": "I4/mmm", "property": "effective masses", "method": {"name": "r²SCAN+rVV10 without spin–orbit coupling or phonons, as the bare bands' conductivity masses, averaged over each edge's carriers at 300 K", "program": "The DFT code and BoltzTraP2 26.3.1", "known_error": "Without spin–orbit coupling, masses in compounds of Tl, Pb, Bi, Po or At can be far off, and in our tests on two lead chalcogenides were about four times the measured ones or more."}, "notes": ["A carrier's mass is the harmonic mean over directions.", "The distance to the next band is the least at one k-point, among the states within 0.1 eV of the edge.", "Spin–orbit coupling on its heavy atoms can change the masses markedly.", "Spin–orbit coupling splits a degenerate valence top, and can make the holes' density-of-states mass lighter.", "Values are capped at 50 mₑ. A heavier mass is only rough, and the interpolation's noise can make it far too light.", "The remaining notes are on the crystal's structure and ground state.", "Nearly all the compounds of At from which the hull is built are copies of like elements' compounds, so a missing competing phase is likelier than usual.", "Spin–orbit coupling, left out unless a result names it, is strong in At. In our r²SCAN tests it raised four astatides' formation energies by 0.2 eV per At atom, lowered KAtF₄'s by as much, and narrowed the astatides' gaps by up to 0.9 eV.", "The gap in r²SCAN+rVV10 is typically 20 to 30% too narrow, by our tests.", "With spin–orbit coupling a gap in r²SCAN+rVV10 is usually too narrow, so it needn't be nearer the real one than the gap without."], "values": {"electron_mass_mₑ": 0.39, "electron_masses_by_direction_mₑ": {"in the ab plane": 0.36, "along c": 0.48}, "electron_density_of_states_mass_mₑ": 0.39, "effective_density_of_conduction_states_at_300_K_per_cm3": 6.1e+18, "conduction_bottom_at": "Γ", "distance_to_the_next_conduction_band_eV": 0.0, "hole_mass_mₑ": 2.1, "hole_masses_by_direction_mₑ": {"in the ab plane": 1.4, "along c": "over 50"}, "hole_density_of_states_mass_mₑ": 5.1, "effective_density_of_valence_states_at_300_K_per_cm3": 2.9e+20, "valence_top_at": "Γ", "distance_to_the_next_valence_band_eV": 0.0}, "structure": {"cell": {"a": 5.424, "c": 29.764}, "sites": [["Cs", "2a", 0, 0, 0], ["Cs", "4e", 0, 0, 0.1704], ["Ca", "4e", 0, 0, 0.4097], ["At", "4e", 0, 0, 0.3019], ["Cl", "2b", 0, 0, 0.5], ["Cl", "8g", 0, 0.5, 0.0875]], "relaxed_in": "r²SCAN+rVV10", "starting_structure": "a guess, made by putting other elements into another crystal's structure, with its cell estimated from like compounds, by learned potentials and a fit to DFT's volumes"}, "ground_state": {"method": "r²SCAN+rVV10", "program": "dft", "energy_above_hull_meV_per_atom": 0, "magnetic_order": "none"}, "notes_on_the_results": {"notes": ["Holes, whose edge lies at Γ: 1.41 mₑ in the ab plane and 590 along c, with a harmonic mean of 2.11. Their density-of-states mass, with all bands and valleys, is 5.08 mₑ. Two bands meet at the edge, to within 5 meV."]}, "run_times": {"this_property": ["r²SCAN+rVV10 single point with band energies (12 atoms, 25 k-points, bands at 21 k-points): 41 s on 4 vCPUs (Intel Xeon).", "r²SCAN+rVV10 single point with band energies, 5 runs (12 atoms, 25 k-points): from 18 s (bands at 47 k-points) to 81 s (bands at 320 k-points) on 16 vCPUs, summing to 3.3 min.", "BoltzTraP2, band interpolation and Boltzmann transport (12 atoms, 10 bands, 404 irreducible k-points): 10 s on 4 vCPUs (AMD EPYC).", "Together these used 56 vCPU-minutes."]}}